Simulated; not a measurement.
{"material": "amorphous Al₀.₅Hf₀.₅O₁.₅N₀.₁₇ on GaN", "family": "amorphous insulators on GaN and silicon carbide", "design": {"channel": "GaN", "host": "Al", "guest": "Hf", "share": 0.5, "nitrogen": 0.1}, "what": "one periodic stack of amorphous Al₀.₅Hf₀.₅O₁.₅N₀.₁₇ and GaN(0001), with two interfaces", "formula": "Al22Ga120Hf22H18N128O74", "method": "Quenched from the melt with the learned potential PET-MAD, and partly relaxed in r²SCAN with the channel's inner planes held. The barriers use this stack's line-up, HSE06 edges for the channel, and dielectric-dependent PBE0 edges for the vibrating glass. The channel is two mirrored halves, whose backs are capped with hydrogen and face each other across a gap.", "check_against_measurements": {"summary": "Barriers for holes were compared with 18 photoemission values from three groups, mostly of simple oxides on GaN. A change of insulator within one group's values was 0.63 eV off, against 1.03 eV for predicting no change, but among the metal oxides alone it was hardly better than predicting no change. Barriers for electrons failed the same check (1.6 eV off, no better than no change), and oxynitrides, the interface's own dipole and the other properties are unchecked.", "properties": {"barrier for holes": {"bar": "missed, with an error in a change of 0.63 eV, where 0.5 was allowed and predicting no change gives 1.03", "least_change_taken_as_resolved": "0.65 eV"}}, "failed": {"barrier for electrons": "an error in a change of 1.63 eV, against a bar of 0.50 and 1.60 for predicting no change"}}, "known_limit": "Against 12 measured cases on GaN and SiC, ten of this method's conduction edges were within about 0.8 eV, as often high as low. MgO's was about 3 eV too low, and that of an oxide of Al and Ti 1.5 eV too high. So a change in the barrier for electrons between insulators was no better than predicting none.", "caveats": ["By our own rule, a cell is partly crystallised if its cations' strongest Bragg peak is over half a perfect crystal's. Glassy ones have 0.15 to 0.4 of it, and some lie between.", "The hybrid's gaps of these glasses can miss those of real films by about 2 eV either way. Silica's is 9.9 eV against a measured 8.9 (Afanas'ev and Stesmans, 2000), and MgO's barriers on GaN are 2.3 eV for holes and 0.1 for electrons, against a measured 1.2 and 2.8 (Supardan and colleagues, 2019)."], "against_photoemission": "This very pair wasn't compared. In the check's Al₂O₃ on GaN, the insulator's conduction edge over the channel's valence edge is 0.13 eV above the median of 3 series of measurements (whose values span 0.8 eV), and the barrier for holes is within 0.1 eV of the median of 2 series of measurements (whose values span 0.8 eV). In the check's Al₀.₆₄Ti₀.₃₆O₁.₆₈ on GaN, the insulator's conduction edge over the channel's valence edge is 1.55 eV above one group's measured value, and the barrier for holes is 0.66 eV above one group's measured value. In the check's HfO₂ on GaN, the barrier for holes is 0.31 eV above the median of 2 series of measurements (whose values span 1.3 eV). Nitrogen moves the valence edge, and this design may miss by another amount.", "quench_ps": 13.8, "partly_crystallised": false, "strongest_bragg_peak_of_the_cations": 0.242, "barriers_ev": {"electrons": 2.299, "holes": 0.293}, "r2scan_gap_at_one_k_point_ev": 1.486, "largest_force_left_ev_angstrom": 0.064, "structure_from_learned_potential": {"lattice_angstrom": [[9.567, 5.524, 0.0], [-9.567, 5.524, 0.0], [0.0, 0.0, 45.539]], "sites_fractional": [["Ga", 0.9898, 0.482, 0.6199], ["Ga", 0.1648, 0.8253, 0.6177], ["Ga", 0.0027, 0.9966, 0.6158], ["Ga", 0.1647, 0.3283, 0.6205], ["Ga", 0.332, 0.6574, 0.6165], ["Ga", 0.3321, 0.1609, 0.6168], ["Ga", 0.4937, 0.4912, 0.6157], ["Ga", 0.6668, 0.8226, 0.6137], ["Ga", 0.4963, 0.9956, 0.613], ["Ga", 0.6582, 0.324, 0.615], ["Ga", 0.8306, 0.6604, 0.6153], ["Ga", 0.8277, 0.1533, 0.6135], ["N", 0.1589, 0.6536, 0.6046], ["N", 0.3255, 0.9924, 0.6013], ["N", 0.1672, 0.1652, 0.6029], ["N", 0.3267, 0.4908, 0.6024], ["N", 0.499, 0.8269, 0.6021], ["N", 0.4945, 0.3262, 0.6013], ["N", 0.664, 0.6552, 0.6007], ["N", 0.8343, 0.9902, 0.6008], ["N", 0.6651, 0.1614, 0.6009], ["N", 0.8309, 0.4922, 0.6038], ["N", 0.9989, 0.8268, 0.6028], ["N", 0.9976, 0.325, 0.6032], ["Ga", 0.1652, 0.6646, 0.5603], ["Ga", 0.3313, 0.9994, 0.5588], ["Ga", 0.1673, 0.1676, 0.5598], ["Ga", 0.3319, 0.4981, 0.5595], ["Ga", 0.4996, 0.832, 0.5589], ["Ga", 0.4989, 0.3324, 0.5588], ["Ga", 0.6663, 0.6647, 0.5584], ["Ga", 0.8341, 0.9988, 0.5583], ["Ga", 0.6668, 0.1665, 0.5583], ["Ga", 0.8339, 0.4989, 0.5597], ["Ga", 0.0004, 0.8329, 0.5594], ["Ga", 0.0013, 0.3334, 0.5599], ["N", 0.0, 0.5, 0.545], ["N", 0.1667, 0.8333, 0.545], ["N", 0.0, 0.0, 0.545], ["N", 0.1667, 0.3333, 0.545], ["N", 0.3333, 0.6667, 0.545], ["N", 0.3333, 0.1667, 0.545], ["N", 0.5, 0.5, 0.545], ["N", 0.6667, 0.8333, 0.545], ["N", 0.5, 0.0, 0.545], ["N", 0.6667, 0.3333, 0.545], ["N", 0.8333, 0.6667, 0.545], ["N", 0.8333, 0.1667, 0.545], ["Ga", 0.0, 0.5, 0.5021], ["Ga", 0.1667, 0.8333, 0.5021], ["Ga", 0.0, 0.0, 0.5021], ["Ga", 0.1667, 0.3333, 0.5021], ["Ga", 0.3333, 0.6667, 0.5021], ["Ga", 0.3333, 0.1667, 0.5021], ["Ga", 0.5, 0.5, 0.5021], ["Ga", 0.6667, 0.8333, 0.5021], ["Ga", 0.5, 0.0, 0.5021], ["Ga", 0.6667, 0.3333, 0.5021], ["Ga", 0.8333, 0.6667, 0.5021], ["Ga", 0.8333, 0.1667, 0.5021], ["N", 0.1667, 0.6667, 0.488], ["N", 0.3333, 1.0, 0.488], ["N", 0.1667, 0.1667, 0.488], ["N", 0.3333, 0.5, 0.488], ["N", 0.5, 0.8333, 0.488], ["N", 0.5, 0.3333, 0.488], ["N", 0.6667, 0.6667, 0.488], ["N", 0.8333, 1.0, 0.488], ["N", 0.6667, 0.1667, 0.488], ["N", 0.8333, 0.5, 0.488], ["N", 0.0, 0.8333, 0.488], ["N", 1.0, 0.3333, 0.488], ["Ga", 0.1667, 0.6667, 0.445], ["Ga", 0.3333, 1.0, 0.445], ["Ga", 0.1667, 0.1667, 0.445], ["Ga", 0.3333, 0.5, 0.445], ["Ga", 0.5, 0.8333, 0.445], ["Ga", 0.5, 0.3333, 0.445], ["Ga", 0.6667, 0.6667, 0.445], ["Ga", 0.8333, 1.0, 0.445], ["Ga", 0.6667, 0.1667, 0.445], ["Ga", 0.8333, 0.5, 0.445], ["Ga", 0.0, 0.8333, 0.445], ["Ga", 1.0, 0.3333, 0.445], ["N", 0.0, 0.5, 0.431], ["N", 0.1667, 0.8333, 0.431], ["N", 0.0, 0.0, 0.431], ["N", 0.1667, 0.3333, 0.431], ["N", 0.3333, 0.6667, 0.431], ["N", 0.3333, 0.1667, 0.431], ["N", 0.5, 0.5, 0.431], ["N", 0.6667, 0.8333, 0.431], ["N", 0.5, 0.0, 0.431], ["N", 0.6667, 0.3333, 0.431], ["N", 0.8333, 0.6667, 0.431], ["N", 0.8333, 0.1667, 0.431], ["Ga", 0.0, 0.5, 0.388], ["Ga", 0.1667, 0.8333, 0.388], ["Ga", 0.0, 0.0, 0.388], ["Ga", 0.1667, 0.3333, 0.388], ["Ga", 0.3333, 0.6667, 0.388], ["Ga", 0.3333, 0.1667, 0.388], ["Ga", 0.5, 0.5, 0.388], ["Ga", 0.6667, 0.8333, 0.388], ["Ga", 0.5, 0.0, 0.388], ["Ga", 0.6667, 0.3333, 0.388], ["Ga", 0.8333, 0.6667, 0.388], ["Ga", 0.8333, 0.1667, 0.388], ["N", 0.1667, 0.6667, 0.3739], ["N", 0.3333, 1.0, 0.3739], ["N", 0.1667, 0.1667, 0.3739], ["N", 0.3333, 0.5, 0.3739], ["N", 0.5, 0.8333, 0.3739], ["N", 0.5, 0.3333, 0.3739], ["N", 0.6667, 0.6667, 0.3739], ["N", 0.8333, 1.0, 0.3739], ["N", 0.6667, 0.1667, 0.3739], ["N", 0.8333, 0.5, 0.3739], ["N", 0.0, 0.8333, 0.3739], ["N", 1.0, 0.3333, 0.3739], ["H", 0.3333, 1.0, 0.3515], ["H", 0.1667, 0.1667, 0.3515], ["H", 0.3333, 0.5, 0.3515], ["H", 0.5, 0.8333, 0.3515], ["H", 0.6667, 0.6667, 0.3515], ["H", 0.6667, 0.1667, 0.3515], ["H", 0.8333, 0.5, 0.3515], ["H", 0.0, 0.8333, 0.3515], ["H", 1.0, 0.3333, 0.3515], ["Ga", 0.0044, 0.5115, 0.0006], ["Ga", 0.1778, 0.8436, 0.001], ["Ga", 0.9907, 0.995, 0.0024], ["Ga", 0.169, 0.338, 0.0016], ["Ga", 0.3372, 0.6717, 0.999], ["Ga", 0.3359, 0.1749, 0.0005], ["Ga", 0.4966, 0.503, 0.0005], ["Ga", 0.6866, 0.8457, 0.9993], ["Ga", 0.5043, 0.0114, 0.9969], ["Ga", 0.6647, 0.3448, 0.9984], ["Ga", 0.8374, 0.68, 0.0046], ["Ga", 0.8389, 0.1836, 0.9988], ["N", 0.1737, 0.6758, 0.0142], ["N", 0.3416, 0.0104, 0.0145], ["N", 0.1625, 0.1642, 0.0134], ["N", 0.3341, 0.5051, 0.0152], ["N", 0.5108, 0.8431, 0.0102], ["N", 0.5003, 0.3403, 0.0149], ["N", 0.6653, 0.6708, 0.0138], ["N", 0.836, 0.0183, 0.0152], ["N", 0.6701, 0.1784, 0.0122], ["N", 0.8329, 0.5083, 0.0138], ["N", 0.009, 0.8383, 0.0156], ["N", 0.0037, 0.344, 0.0142], ["Ga", 0.1679, 0.6677, 0.057], ["Ga", 0.3353, 0.0016, 0.057], ["Ga", 0.1666, 0.1665, 0.057], ["Ga", 0.3336, 0.5009, 0.0574], ["Ga", 0.5014, 0.8352, 0.0555], ["Ga", 0.5005, 0.3341, 0.0572], ["Ga", 0.6652, 0.6666, 0.0576], ["Ga", 0.8332, 0.0028, 0.0577], ["Ga", 0.667, 0.1679, 0.0559], ["Ga", 0.8328, 0.4996, 0.0572], ["Ga", 0.0022, 0.8341, 0.0584], ["Ga", 1.0, 0.3341, 0.0571], ["N", 0.0, 0.5, 0.0711], ["N", 0.1667, 0.8333, 0.0711], ["N", 0.0, 0.0, 0.0711], ["N", 0.1667, 0.3333, 0.0711], ["N", 0.3333, 0.6667, 0.0711], ["N", 0.3333, 0.1667, 0.0711], ["N", 0.5, 0.5, 0.0711], ["N", 0.6667, 0.8333, 0.0711], ["N", 0.5, 0.0, 0.0711], ["N", 0.6667, 0.3333, 0.0711], ["N", 0.8333, 0.6667, 0.0711], ["N", 0.8333, 0.1667, 0.0711], ["Ga", 0.0, 0.5, 0.1141], ["Ga", 0.1667, 0.8333, 0.1141], ["Ga", 0.0, 0.0, 0.1141], ["Ga", 0.1667, 0.3333, 0.1141], ["Ga", 0.3333, 0.6667, 0.1141], ["Ga", 0.3333, 0.1667, 0.1141], ["Ga", 0.5, 0.5, 0.1141], ["Ga", 0.6667, 0.8333, 0.1141], ["Ga", 0.5, 0.0, 0.1141], ["Ga", 0.6667, 0.3333, 0.1141], ["Ga", 0.8333, 0.6667, 0.1141], ["Ga", 0.8333, 0.1667, 0.1141], ["N", 0.1667, 0.6667, 0.1281], ["N", 0.3333, 1.0, 0.1281], ["N", 0.1667, 0.1667, 0.1281], ["N", 0.3333, 0.5, 0.1281], ["N", 0.5, 0.8333, 0.1281], ["N", 0.5, 0.3333, 0.1281], ["N", 0.6667, 0.6667, 0.1281], ["N", 0.8333, 1.0, 0.1281], ["N", 0.6667, 0.1667, 0.1281], ["N", 0.8333, 0.5, 0.1281], ["N", 0.0, 0.8333, 0.1281], ["N", 1.0, 0.3333, 0.1281], ["Ga", 0.1667, 0.6667, 0.1711], ["Ga", 0.3333, 1.0, 0.1711], ["Ga", 0.1667, 0.1667, 0.1711], ["Ga", 0.3333, 0.5, 0.1711], ["Ga", 0.5, 0.8333, 0.1711], ["Ga", 0.5, 0.3333, 0.1711], ["Ga", 0.6667, 0.6667, 0.1711], ["Ga", 0.8333, 1.0, 0.1711], ["Ga", 0.6667, 0.1667, 0.1711], ["Ga", 0.8333, 0.5, 0.1711], ["Ga", 0.0, 0.8333, 0.1711], ["Ga", 1.0, 0.3333, 0.1711], ["N", 0.0, 0.5, 0.1852], ["N", 0.1667, 0.8333, 0.1852], ["N", 0.0, 0.0, 0.1852], ["N", 0.1667, 0.3333, 0.1852], ["N", 0.3333, 0.6667, 0.1852], ["N", 0.3333, 0.1667, 0.1852], ["N", 0.5, 0.5, 0.1852], ["N", 0.6667, 0.8333, 0.1852], ["N", 0.5, 0.0, 0.1852], ["N", 0.6667, 0.3333, 0.1852], ["N", 0.8333, 0.6667, 0.1852], ["N", 0.8333, 0.1667, 0.1852], ["Ga", 0.0, 0.5, 0.2281], ["Ga", 0.1667, 0.8333, 0.2281], ["Ga", 0.0, 0.0, 0.2281], ["Ga", 0.1667, 0.3333, 0.2281], ["Ga", 0.3333, 0.6667, 0.2281], ["Ga", 0.3333, 0.1667, 0.2281], ["Ga", 0.5, 0.5, 0.2281], ["Ga", 0.6667, 0.8333, 0.2281], ["Ga", 0.5, 0.0, 0.2281], ["Ga", 0.6667, 0.3333, 0.2281], ["Ga", 0.8333, 0.6667, 0.2281], ["Ga", 0.8333, 0.1667, 0.2281], ["N", 0.1667, 0.6667, 0.2422], ["N", 0.3333, 1.0, 0.2422], ["N", 0.1667, 0.1667, 0.2422], ["N", 0.3333, 0.5, 0.2422], ["N", 0.5, 0.8333, 0.2422], ["N", 0.5, 0.3333, 0.2422], ["N", 0.6667, 0.6667, 0.2422], ["N", 0.8333, 1.0, 0.2422], ["N", 0.6667, 0.1667, 0.2422], ["N", 0.8333, 0.5, 0.2422], ["N", 0.0, 0.8333, 0.2422], ["N", 1.0, 0.3333, 0.2422], ["H", 0.3333, 1.0, 0.2646], ["H", 0.1667, 0.1667, 0.2646], ["H", 0.3333, 0.5, 0.2646], ["H", 0.5, 0.8333, 0.2646], ["H", 0.6667, 0.6667, 0.2646], ["H", 0.6667, 0.1667, 0.2646], ["H", 0.8333, 0.5, 0.2646], ["H", 0.0, 0.8333, 0.2646], ["H", 1.0, 0.3333, 0.2646], ["O", 0.4143, 0.3798, 0.7117], ["O", 0.9353, 0.4095, 0.6617], ["O", 0.3698, 0.1383, 0.7524], ["O", 0.9272, 0.6026, 0.8572], ["O", 0.5008, 0.2175, 0.9122], ["Al", 0.6544, 0.6392, 0.6731], ["O", 0.8265, 0.1201, 0.6534], ["O", 0.4564, 0.7233, 0.7644], ["O", 0.2279, 0.0032, 0.9135], ["O", 0.6074, 0.8788, 0.8659], ["O", 0.83, 0.6619, 0.6578], ["Al", 0.1175, 0.3917, 0.7663], ["N", 0.15, 0.3113, 0.6632], ["O", 0.9241, 0.3193, 0.7719], ["Al", 0.2957, 0.6909, 0.7498], ["O", 0.5787, 0.533, 0.7632], ["Hf", 0.7689, 0.4039, 0.6874], ["Al", 0.938, 0.6687, 0.8158], ["Hf", 0.6883, 0.2154, 0.9306], ["O", 0.9866, 0.0777, 0.9264], ["Al", 0.4829, 0.1442, 0.6749], ["O", 0.2606, 0.0813, 0.8166], ["O", 0.4173, 0.5489, 0.8168], ["O", 0.3241, 0.6448, 0.9596], ["O", 0.7028, 0.5301, 0.7024], ["O", 0.9315, 0.657, 0.7724], ["O", 0.0346, 0.0922, 0.8155], ["O", 0.8823, 0.9415, 0.8715], ["Al", 0.4918, 0.2198, 0.8716], ["Hf", 0.4651, 0.211, 0.7903], ["O", 0.9548, 0.8324, 0.9199], ["O", 0.3373, 0.1688, 0.6588], ["Hf", 0.5845, 0.9242, 0.7868], ["Al", 0.0747, 0.3262, 0.8726], ["O", 0.1359, 0.2012, 0.8689], ["O", 0.0459, 0.9437, 0.7654], ["Hf", 0.2593, 0.5911, 0.8203], ["O", 0.6511, 0.7845, 0.7999], ["O", 0.3428, 0.6641, 0.6572], ["Al", 0.8404, 0.4104, 0.8534], ["O", 0.8567, 0.4006, 0.7263], ["O", 0.3632, 0.0042, 0.7011], ["O", 0.3445, 0.3063, 0.7867], ["Hf", 0.0662, 0.0116, 0.8872], ["Hf", 0.9977, 0.497, 0.9209], ["O", 0.1036, 0.7008, 0.908], ["O", 0.246, 0.4416, 0.7369], ["O", 0.4488, 0.0452, 0.8615], ["O", 0.1732, 0.5729, 0.7766], ["Hf", 0.7396, 0.8329, 0.8409], ["Hf", 0.4497, 0.5152, 0.8698], ["Al", 0.183, 0.1655, 0.6733], ["Al", 0.0193, 0.2409, 0.9386], ["Al", 0.088, 0.7262, 0.8702], ["O", 0.6563, 0.2814, 0.8532], ["Hf", 0.8453, 0.4525, 0.7696], ["O", 0.3556, 0.1977, 0.9599], ["O", 0.4189, 0.3161, 0.8526], ["O", 0.6526, 0.2976, 0.771], ["Al", 0.3579, 0.0594, 0.9408], ["O", 0.434, 0.6555, 0.9013], ["N", 0.7224, 0.0333, 0.8219], ["Al", 0.3906, 0.0009, 0.7385], ["O", 0.2423, 0.4584, 0.8566], ["O", 0.1683, 0.3316, 0.9615], ["O", 0.204, 0.8875, 0.9616], ["Al", 0.5739, 0.5306, 0.7255], ["N", 0.8148, 0.3663, 0.9028], ["O", 0.47, 0.0045, 0.6521], ["O", 0.8641, 0.8878, 0.7047], ["Al", 0.4915, 0.3491, 0.9394], ["Al", 0.0634, 0.9479, 0.8056], ["Al", 0.8547, 0.9, 0.9355], ["O", 0.135, 0.364, 0.8063], ["O", 0.2101, 0.7035, 0.8501], ["Hf", 0.9106, 0.1721, 0.8048], ["O", 0.8533, 0.8671, 0.9741], ["Hf", 0.3573, 0.8322, 0.6805], ["N", 0.9087, 0.278, 0.8515], ["O", 0.1481, 0.1241, 0.7115], ["O", 0.9858, 0.5263, 0.9617], ["Hf", 0.3253, 0.5064, 0.9341], ["O", 0.3974, 0.7982, 0.8135], ["N", 0.5535, 0.658, 0.7039], ["O", 0.6812, 0.84, 0.9308], ["O", 0.6239, 0.303, 0.6549], ["O", 0.4982, 0.5135, 0.6553], ["N", 0.7949, 0.041, 0.7648], ["Hf", 0.751, 0.1761, 0.7369], ["O", 0.0369, 0.7726, 0.7173], ["Hf", 0.3579, 0.5354, 0.6921], ["O", 0.6299, 0.2119, 0.703], ["Hf", 0.9464, 0.0358, 0.7388], ["O", 0.645, 0.3523, 0.9579], ["Al", 0.5781, 0.844, 0.9033], ["O", 0.6396, 0.6446, 0.8594], ["O", 0.1325, 0.8986, 0.8623], ["Hf", 0.6815, 0.0999, 0.8603], ["Hf", 0.7389, 0.9547, 0.6837], ["O", 0.5552, 0.9121, 0.6946], ["O", 0.2912, 0.6744, 0.7112], ["O", 0.6414, 0.0463, 0.9051], ["O", 0.7003, 0.8072, 0.6531], ["Al", 0.525, 0.628, 0.7842], ["Al", 0.0753, 0.8027, 0.755], ["O", 0.1583, 0.8116, 0.6592], ["Hf", 0.236, 0.2624, 0.8254], ["O", 0.0828, 0.2133, 0.7603], ["Al", 0.1091, 0.8381, 0.9291], ["O", 0.5006, 0.0473, 0.9568], ["O", 0.8588, 0.4757, 0.8136], ["O", 0.4704, 0.0415, 0.8014], ["O", 0.4749, 0.4848, 0.9602], ["O", 0.4267, 0.4139, 0.9087], ["O", 0.8552, 0.2087, 0.9567], ["O", 0.552, 0.0185, 0.7491], ["N", 0.8815, 0.1518, 0.7082], ["O", 0.2579, 0.8357, 0.7527], ["Al", 0.9663, 0.2638, 0.6738], ["O", 0.8963, 0.8042, 0.8203], ["Hf", 0.2765, 0.2647, 0.742], ["Hf", 0.9951, 0.823, 0.6804], ["Hf", 0.311, 0.9147, 0.8303], ["O", 0.045, 0.0039, 0.6568], ["O", 0.1197, 0.8126, 0.8068], ["N", 0.1034, 0.3908, 0.9118]]}, "structure_after_r2scan": {"lattice_angstrom": [[9.567, 5.524, 0.0], [-9.567, 5.524, 0.0], [0.0, 0.0, 45.539]], "sites_fractional": [["Ga", 0.9899, 0.4826, 0.6199], ["Ga", 0.1649, 0.8264, 0.6177], ["Ga", 0.0031, 0.9978, 0.6161], ["Ga", 0.1647, 0.3293, 0.6204], ["Ga", 0.3326, 0.6591, 0.6169], ["Ga", 0.3325, 0.1622, 0.6169], ["Ga", 0.4945, 0.4928, 0.6158], ["Ga", 0.668, 0.8242, 0.6139], ["Ga", 0.4967, 0.9969, 0.6133], ["Ga", 0.659, 0.3255, 0.6149], ["Ga", 0.8314, 0.6619, 0.6156], ["Ga", 0.8278, 0.1539, 0.6139], ["N", 0.1597, 0.6549, 0.6045], ["N", 0.3258, 0.9936, 0.6013], ["N", 0.1675, 0.1659, 0.6028], ["N", 0.3275, 0.4927, 0.6024], ["N", 0.4999, 0.8284, 0.6023], ["N", 0.4949, 0.3274, 0.6013], ["N", 0.6647, 0.6566, 0.6007], ["N", 0.835, 0.9914, 0.6007], ["N", 0.6656, 0.1625, 0.601], ["N", 0.8315, 0.4935, 0.6036], ["N", 0.9993, 0.8281, 0.6027], ["N", 0.9973, 0.3254, 0.6031], ["Ga", 0.1652, 0.6647, 0.5605], ["Ga", 0.3312, 0.9995, 0.559], ["Ga", 0.1673, 0.1678, 0.5599], ["Ga", 0.3319, 0.4984, 0.5598], ["Ga", 0.4997, 0.8322, 0.5591], ["Ga", 0.4987, 0.3326, 0.559], ["Ga", 0.6664, 0.6648, 0.5586], ["Ga", 0.8342, 0.999, 0.5585], ["Ga", 0.6668, 0.1665, 0.5585], ["Ga", 0.834, 0.4993, 0.5598], ["Ga", 0.0004, 0.8331, 0.5596], ["Ga", 0.0012, 0.3334, 0.56], ["N", 0.0, 0.5, 0.545], ["N", 0.1667, 0.8333, 0.545], ["N", 0.0, 0.0, 0.545], ["N", 0.1667, 0.3333, 0.545], ["N", 0.3333, 0.6667, 0.545], ["N", 0.3333, 0.1667, 0.545], ["N", 0.5, 0.5, 0.545], ["N", 0.6667, 0.8333, 0.545], ["N", 0.5, 0.0, 0.545], ["N", 0.6667, 0.3333, 0.545], ["N", 0.8333, 0.6667, 0.545], ["N", 0.8333, 0.1667, 0.545], ["Ga", 0.0, 0.5, 0.5021], ["Ga", 0.1667, 0.8333, 0.5021], ["Ga", 0.0, 0.0, 0.5021], ["Ga", 0.1667, 0.3333, 0.5021], ["Ga", 0.3333, 0.6667, 0.5021], ["Ga", 0.3333, 0.1667, 0.5021], ["Ga", 0.5, 0.5, 0.5021], ["Ga", 0.6667, 0.8333, 0.5021], ["Ga", 0.5, 0.0, 0.5021], ["Ga", 0.6667, 0.3333, 0.5021], ["Ga", 0.8333, 0.6667, 0.5021], ["Ga", 0.8333, 0.1667, 0.5021], ["N", 0.1667, 0.6667, 0.488], ["N", 0.3333, 1.0, 0.488], ["N", 0.1667, 0.1667, 0.488], ["N", 0.3333, 0.5, 0.488], ["N", 0.5, 0.8333, 0.488], ["N", 0.5, 0.3333, 0.488], ["N", 0.6667, 0.6667, 0.488], ["N", 0.8333, 1.0, 0.488], ["N", 0.6667, 0.1667, 0.488], ["N", 0.8333, 0.5, 0.488], ["N", 0.0, 0.8333, 0.488], ["N", 1.0, 0.3333, 0.488], ["Ga", 0.1667, 0.6667, 0.445], ["Ga", 0.3333, 1.0, 0.445], ["Ga", 0.1667, 0.1667, 0.445], ["Ga", 0.3333, 0.5, 0.445], ["Ga", 0.5, 0.8333, 0.445], ["Ga", 0.5, 0.3333, 0.445], ["Ga", 0.6667, 0.6667, 0.445], ["Ga", 0.8333, 1.0, 0.445], ["Ga", 0.6667, 0.1667, 0.445], ["Ga", 0.8333, 0.5, 0.445], ["Ga", 0.0, 0.8333, 0.445], ["Ga", 1.0, 0.3333, 0.445], ["N", 0.0, 0.5, 0.431], ["N", 0.1667, 0.8333, 0.431], ["N", 0.0, 0.0, 0.431], ["N", 0.1667, 0.3333, 0.431], ["N", 0.3333, 0.6667, 0.431], ["N", 0.3333, 0.1667, 0.431], ["N", 0.5, 0.5, 0.431], ["N", 0.6667, 0.8333, 0.431], ["N", 0.5, 0.0, 0.431], ["N", 0.6667, 0.3333, 0.431], ["N", 0.8333, 0.6667, 0.431], ["N", 0.8333, 0.1667, 0.431], ["Ga", 0.0, 0.5, 0.388], ["Ga", 0.1667, 0.8333, 0.388], ["Ga", 0.0, 0.0, 0.388], ["Ga", 0.1667, 0.3333, 0.388], ["Ga", 0.3333, 0.6667, 0.388], ["Ga", 0.3333, 0.1667, 0.388], ["Ga", 0.5, 0.5, 0.388], ["Ga", 0.6667, 0.8333, 0.388], ["Ga", 0.5, 0.0, 0.388], ["Ga", 0.6667, 0.3333, 0.388], ["Ga", 0.8333, 0.6667, 0.388], ["Ga", 0.8333, 0.1667, 0.388], ["N", 0.1667, 0.6667, 0.3739], ["N", 0.3333, 1.0, 0.3739], ["N", 0.1667, 0.1667, 0.3739], ["N", 0.3333, 0.5, 0.3739], ["N", 0.5, 0.8333, 0.3739], ["N", 0.5, 0.3333, 0.3739], ["N", 0.6667, 0.6667, 0.3739], ["N", 0.8333, 1.0, 0.3739], ["N", 0.6667, 0.1667, 0.3739], ["N", 0.8333, 0.5, 0.3739], ["N", 0.0, 0.8333, 0.3739], ["N", 1.0, 0.3333, 0.3739], ["H", 0.3333, 1.0, 0.3515], ["H", 0.1667, 0.1667, 0.3515], ["H", 0.3333, 0.5, 0.3515], ["H", 0.5, 0.8333, 0.3515], ["H", 0.6667, 0.6667, 0.3515], ["H", 0.6667, 0.1667, 0.3515], ["H", 0.8333, 0.5, 0.3515], ["H", 0.0, 0.8333, 0.3515], ["H", 1.0, 0.3333, 0.3515], ["Ga", 0.0028, 0.51, 0.0002], ["Ga", 0.1773, 0.8422, 0.001], ["Ga", 0.9912, 0.9923, 0.0021], ["Ga", 0.1686, 0.3374, 0.0013], ["Ga", 0.3363, 0.6698, 0.9986], ["Ga", 0.3354, 0.1736, 0.0001], ["Ga", 0.4958, 0.5012, 0.0003], ["Ga", 0.6829, 0.842, 0.9992], ["Ga", 0.5035, 0.0101, 0.9971], ["Ga", 0.6649, 0.3445, 0.9984], ["Ga", 0.8379, 0.6838, 0.0024], ["Ga", 0.8389, 0.1814, 0.9987], ["N", 0.1729, 0.6738, 0.014], ["N", 0.3413, 0.0096, 0.0146], ["N", 0.1623, 0.1635, 0.0133], ["N", 0.3336, 0.5039, 0.0151], ["N", 0.5093, 0.8418, 0.0105], ["N", 0.4997, 0.3386, 0.015], ["N", 0.6643, 0.6693, 0.0139], ["N", 0.8354, 0.0145, 0.0146], ["N", 0.6705, 0.1775, 0.0122], ["N", 0.8328, 0.5104, 0.0133], ["N", 0.0097, 0.8374, 0.016], ["N", 0.0031, 0.3428, 0.0142], ["Ga", 0.1677, 0.6674, 0.0567], ["Ga", 0.335, 0.0017, 0.0569], ["Ga", 0.1666, 0.1662, 0.0567], ["Ga", 0.3335, 0.5008, 0.0572], ["Ga", 0.5012, 0.835, 0.0554], ["Ga", 0.5003, 0.3339, 0.0571], ["Ga", 0.6653, 0.6663, 0.0573], ["Ga", 0.833, 0.0024, 0.0574], ["Ga", 0.6669, 0.1679, 0.0557], ["Ga", 0.8327, 0.5006, 0.0566], ["Ga", 0.002, 0.8336, 0.0582], ["Ga", 0.0001, 0.3342, 0.0568], ["N", 0.0, 0.5, 0.0711], ["N", 0.1667, 0.8333, 0.0711], ["N", 0.0, 0.0, 0.0711], ["N", 0.1667, 0.3333, 0.0711], ["N", 0.3333, 0.6667, 0.0711], ["N", 0.3333, 0.1667, 0.0711], ["N", 0.5, 0.5, 0.0711], ["N", 0.6667, 0.8333, 0.0711], ["N", 0.5, 0.0, 0.0711], ["N", 0.6667, 0.3333, 0.0711], ["N", 0.8333, 0.6667, 0.0711], ["N", 0.8333, 0.1667, 0.0711], ["Ga", 0.0, 0.5, 0.1141], ["Ga", 0.1667, 0.8333, 0.1141], ["Ga", 0.0, 0.0, 0.1141], ["Ga", 0.1667, 0.3333, 0.1141], ["Ga", 0.3333, 0.6667, 0.1141], ["Ga", 0.3333, 0.1667, 0.1141], ["Ga", 0.5, 0.5, 0.1141], ["Ga", 0.6667, 0.8333, 0.1141], ["Ga", 0.5, 0.0, 0.1141], ["Ga", 0.6667, 0.3333, 0.1141], ["Ga", 0.8333, 0.6667, 0.1141], ["Ga", 0.8333, 0.1667, 0.1141], ["N", 0.1667, 0.6667, 0.1281], ["N", 0.3333, 1.0, 0.1281], ["N", 0.1667, 0.1667, 0.1281], ["N", 0.3333, 0.5, 0.1281], ["N", 0.5, 0.8333, 0.1281], ["N", 0.5, 0.3333, 0.1281], ["N", 0.6667, 0.6667, 0.1281], ["N", 0.8333, 1.0, 0.1281], ["N", 0.6667, 0.1667, 0.1281], ["N", 0.8333, 0.5, 0.1281], ["N", 0.0, 0.8333, 0.1281], ["N", 1.0, 0.3333, 0.1281], ["Ga", 0.1667, 0.6667, 0.1711], ["Ga", 0.3333, 1.0, 0.1711], ["Ga", 0.1667, 0.1667, 0.1711], ["Ga", 0.3333, 0.5, 0.1711], ["Ga", 0.5, 0.8333, 0.1711], ["Ga", 0.5, 0.3333, 0.1711], ["Ga", 0.6667, 0.6667, 0.1711], ["Ga", 0.8333, 1.0, 0.1711], ["Ga", 0.6667, 0.1667, 0.1711], ["Ga", 0.8333, 0.5, 0.1711], ["Ga", 0.0, 0.8333, 0.1711], ["Ga", 1.0, 0.3333, 0.1711], ["N", 0.0, 0.5, 0.1852], ["N", 0.1667, 0.8333, 0.1852], ["N", 0.0, 0.0, 0.1852], ["N", 0.1667, 0.3333, 0.1852], ["N", 0.3333, 0.6667, 0.1852], ["N", 0.3333, 0.1667, 0.1852], ["N", 0.5, 0.5, 0.1852], ["N", 0.6667, 0.8333, 0.1852], ["N", 0.5, 0.0, 0.1852], ["N", 0.6667, 0.3333, 0.1852], ["N", 0.8333, 0.6667, 0.1852], ["N", 0.8333, 0.1667, 0.1852], ["Ga", 0.0, 0.5, 0.2281], ["Ga", 0.1667, 0.8333, 0.2281], ["Ga", 0.0, 0.0, 0.2281], ["Ga", 0.1667, 0.3333, 0.2281], ["Ga", 0.3333, 0.6667, 0.2281], ["Ga", 0.3333, 0.1667, 0.2281], ["Ga", 0.5, 0.5, 0.2281], ["Ga", 0.6667, 0.8333, 0.2281], ["Ga", 0.5, 0.0, 0.2281], ["Ga", 0.6667, 0.3333, 0.2281], ["Ga", 0.8333, 0.6667, 0.2281], ["Ga", 0.8333, 0.1667, 0.2281], ["N", 0.1667, 0.6667, 0.2422], ["N", 0.3333, 1.0, 0.2422], ["N", 0.1667, 0.1667, 0.2422], ["N", 0.3333, 0.5, 0.2422], ["N", 0.5, 0.8333, 0.2422], ["N", 0.5, 0.3333, 0.2422], ["N", 0.6667, 0.6667, 0.2422], ["N", 0.8333, 1.0, 0.2422], ["N", 0.6667, 0.1667, 0.2422], ["N", 0.8333, 0.5, 0.2422], ["N", 0.0, 0.8333, 0.2422], ["N", 1.0, 0.3333, 0.2422], ["H", 0.3333, 1.0, 0.2646], ["H", 0.1667, 0.1667, 0.2646], ["H", 0.3333, 0.5, 0.2646], ["H", 0.5, 0.8333, 0.2646], ["H", 0.6667, 0.6667, 0.2646], ["H", 0.6667, 0.1667, 0.2646], ["H", 0.8333, 0.5, 0.2646], ["H", 0.0, 0.8333, 0.2646], ["H", 1.0, 0.3333, 0.2646], ["O", 0.4188, 0.388, 0.7126], ["O", 0.9339, 0.4097, 0.6611], ["O", 0.3751, 0.146, 0.7526], ["O", 0.9315, 0.6033, 0.8565], ["O", 0.5015, 0.2158, 0.9122], ["Al", 0.6563, 0.6417, 0.6732], ["O", 0.8265, 0.1187, 0.6535], ["O", 0.4638, 0.7305, 0.7642], ["O", 0.2291, 0.9984, 0.9135], ["O", 0.6124, 0.88, 0.8658], ["O", 0.8327, 0.6641, 0.6578], ["Al", 0.121, 0.3987, 0.7659], ["N", 0.1497, 0.3129, 0.6629], ["O", 0.9284, 0.328, 0.7711], ["Al", 0.3029, 0.7012, 0.7504], ["O", 0.5878, 0.5436, 0.7636], ["Hf", 0.7701, 0.4096, 0.6871], ["Al", 0.9448, 0.6738, 0.8147], ["Hf", 0.6878, 0.211, 0.9312], ["O", 0.9882, 0.0741, 0.9274], ["Al", 0.4849, 0.1491, 0.6752], ["O", 0.2617, 0.0853, 0.8169], ["O", 0.4242, 0.5577, 0.8171], ["O", 0.3284, 0.6436, 0.9594], ["O", 0.7048, 0.5364, 0.7023], ["O", 0.9366, 0.6643, 0.7717], ["O", 0.037, 0.0978, 0.8151], ["O", 0.8854, 0.9423, 0.8721], ["Al", 0.4978, 0.2242, 0.8712], ["Hf", 0.4688, 0.2181, 0.7907], ["O", 0.9551, 0.8279, 0.9196], ["O", 0.3384, 0.1729, 0.6587], ["Hf", 0.59, 0.932, 0.7867], ["Al", 0.0785, 0.3266, 0.8724], ["O", 0.1379, 0.2, 0.869], ["O", 0.0535, 0.9524, 0.7656], ["Hf", 0.2633, 0.5951, 0.8201], ["O", 0.6584, 0.793, 0.8001], ["O", 0.343, 0.6688, 0.6574], ["Al", 0.8462, 0.4136, 0.8509], ["O", 0.8599, 0.4063, 0.7254], ["O", 0.3652, 0.0099, 0.7013], ["O", 0.3476, 0.3122, 0.7868], ["Hf", 0.0694, 0.0116, 0.8873], ["Hf", 0.9967, 0.4931, 0.9202], ["O", 0.1042, 0.6979, 0.9076], ["O", 0.2469, 0.4453, 0.7361], ["O", 0.4554, 0.0503, 0.8611], ["O", 0.1802, 0.5802, 0.7765], ["Hf", 0.7441, 0.834, 0.841], ["Hf", 0.4547, 0.5175, 0.8693], ["Al", 0.1837, 0.1683, 0.6734], ["Al", 0.0203, 0.2388, 0.9386], ["Al", 0.0911, 0.7273, 0.8699], ["O", 0.6622, 0.2876, 0.8527], ["Hf", 0.8474, 0.4599, 0.7684], ["O", 0.3547, 0.1941, 0.9596], ["O", 0.4243, 0.3195, 0.8523], ["O", 0.6549, 0.3061, 0.771], ["Al", 0.3584, 0.0567, 0.9405], ["O", 0.4378, 0.6561, 0.901], ["N", 0.7257, 0.0411, 0.8219], ["Al", 0.3966, 0.0098, 0.7387], ["O", 0.2461, 0.4566, 0.8561], ["O", 0.169, 0.3301, 0.9614], ["O", 0.2021, 0.8828, 0.9617], ["Al", 0.5781, 0.5392, 0.726], ["N", 0.8137, 0.3576, 0.9035], ["O", 0.4693, 0.0082, 0.6521], ["O", 0.8665, 0.8894, 0.7053], ["Al", 0.4912, 0.3464, 0.9392], ["Al", 0.0692, 0.9545, 0.8059], ["Al", 0.8561, 0.8953, 0.9355], ["O", 0.14, 0.3703, 0.8057], ["O", 0.2133, 0.7053, 0.8499], ["Hf", 0.9151, 0.1801, 0.8044], ["O", 0.8549, 0.8549, 0.9741], ["Hf", 0.3557, 0.8366, 0.6809], ["N", 0.9156, 0.2836, 0.8505], ["O", 0.1514, 0.1281, 0.7114], ["O", 0.9858, 0.5219, 0.9612], ["Hf", 0.3275, 0.5052, 0.9335], ["O", 0.4002, 0.8028, 0.8131], ["N", 0.5571, 0.6658, 0.7037], ["O", 0.6829, 0.8407, 0.9315], ["O", 0.6253, 0.3066, 0.6546], ["O", 0.5011, 0.5173, 0.6552], ["N", 0.7985, 0.0485, 0.7649], ["Hf", 0.7553, 0.1828, 0.7369], ["O", 0.0467, 0.782, 0.7175], ["Hf", 0.3599, 0.5418, 0.693], ["O", 0.6309, 0.2193, 0.703], ["Hf", 0.9488, 0.0395, 0.7393], ["O", 0.6437, 0.3492, 0.9581], ["Al", 0.5814, 0.8455, 0.9033], ["O", 0.6448, 0.6451, 0.8589], ["O", 0.1342, 0.8991, 0.862], ["Hf", 0.6855, 0.1036, 0.8604], ["Hf", 0.738, 0.9532, 0.6845], ["O", 0.5556, 0.917, 0.6943], ["O", 0.2952, 0.6816, 0.7118], ["O", 0.6391, 0.0422, 0.9055], ["O", 0.7036, 0.8101, 0.653], ["Al", 0.5318, 0.6367, 0.7846], ["Al", 0.0837, 0.8117, 0.7556], ["O", 0.1583, 0.8142, 0.6589], ["Hf", 0.2381, 0.2664, 0.8254], ["O", 0.0855, 0.2196, 0.76], ["Al", 0.1094, 0.8336, 0.9289], ["O", 0.4985, 0.0432, 0.9571], ["O", 0.8658, 0.4812, 0.8123], ["O", 0.4727, 0.0478, 0.8012], ["O", 0.4747, 0.4812, 0.9603], ["O", 0.4296, 0.414, 0.9086], ["O", 0.8554, 0.2046, 0.957], ["O", 0.5569, 0.0266, 0.7491], ["N", 0.8818, 0.1529, 0.7083], ["O", 0.2654, 0.8449, 0.753], ["Al", 0.9652, 0.2637, 0.6739], ["O", 0.9026, 0.8086, 0.8203], ["Hf", 0.2787, 0.2684, 0.7421], ["Hf", 0.9965, 0.8267, 0.6812], ["Hf", 0.3154, 0.9185, 0.8301], ["O", 0.0466, 0.0062, 0.6568], ["O", 0.1254, 0.818, 0.8059], ["N", 0.1049, 0.3887, 0.9117]]}, "definitions": "The barrier for holes is the channel's valence edge less the insulator's, and that for electrons is the insulator's conduction edge less the channel's. By our own rule, the glass's valence edge passes over one filled level for every 20 anions, which in oxides usually puts it 0.2 to 0.7 eV under the highest, and with nitrogen can put it further. Its conduction edge passes over up to as many empty levels that are spread over fewer than ten atoms.", "run_times": ["r²SCAN and HSE06 on the channel's crystal (4 atoms): 11 s on 16 vCPUs (Intel Xeon).", "melt, quench and vibrations of the glass with PET-MAD, 6 runs (112 atoms): 1,191 to 1,265 s each on 4 vCPUs (Intel Xeon).", "r²SCAN relaxation of the glass in the DFT code, 6 runs (112 atoms): 150 to 450 s each on 16 vCPUs (AMD EPYC).", "levels of the glass in the DFT code, once with HSE06 and twice with dielectric-dependent PBE0, 6 runs (112 atoms): 351 to 1,227 s each on 16 vCPUs (AMD EPYC, Intel Xeon).", "melt and quench of the insulator on the channel with PET-MAD, 10 runs (294 atoms): 989 to 1,937 s each on 16 vCPUs (AMD EPYC, Intel Xeon).", "r²SCAN relaxation of the stack in the DFT code, 10 runs (384 atoms): 434 to 1,218 s each on 16 vCPUs (AMD EPYC, Intel Xeon)."]}